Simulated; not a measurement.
{"formula": "Zn2SiO4", "space_group": "Pnma", "property": "point defect", "of": {"defect": "P on Si's site"}, "method": {"name": "r²SCAN supercell at one k-point, searched from several starting structures in PBEsol, corrected for its size, and set against HSE06's band edges", "program": "VASP 6.6.1, with our DFT code for the band edges and the permittivity, and pydefect 0.10.1 for the correction", "known_error": "Twenty donors' levels were 0.15 eV from measured ones on average, but the seven deeper than 0.1 eV were 0.4 off and the worst 1.4; formation energies were 0.5 eV off for Schottky and Frenkel pairs, nearly all in halides, and a like calculation of neutral oxygen vacancies was 0.8 eV off."}, "notes": ["Charges from +1 to −1 were calculated, in a supercell of 112 atoms whose images lie 12.1 Å apart. There, at one mean-value k-point, away from Γ, VASP relaxed twelve defect structures with PBEsol, and then, with r²SCAN, the best at each charge that the defect held. A relaxation stops, often at its first step in the second functional, once it is predicted to gain under 4 meV more in the first or 8 meV in the second, and that gain is counted. One that runs out of steps may have up to 50 meV left. The size correction (after Kumagai and Oba) uses a static permittivity of 6.2 to 6.8 by axis.", "The remaining notes are on the crystal's structure and ground state.", "The measured crystal that matches it was made under high pressure, and may be only metastable at normal pressure.", "A real form can lie above another if it is made at high pressure or temperature. DFT can also misrank two forms, as r²SCAN puts rutile above anatase, and hcp Co above bcc.", "The gap in r²SCAN is typically 20 to 30% too narrow, by our tests."], "caution": "Some of these results are doubtful; see the notes after them.", "values": {"host_band_gap_eV": 4.71, "stable_charges": [1, 0], "transition_levels": [{"charges": "+1/0", "above_valence_band_eV": 4.58, "below_conduction_band_eV": 0.12, "kind": "shallow donor"}], "formation_energy_with_fermi_level_at_valence_band_top_eV": {"+1": -3.37, "0": 1.21}, "formation_energy_with_fermi_level_in_mid_gap_eV": -1.02, "growth_for_these_energies": {"favours_the_defect": "most", "chemical_potentials_from_elements_at_0_K_eV": {"P": -0.69, "Si": -2.56}, "in_equilibrium_with": ["elemental Zn", "solid Zn₃(PO₄)₂ from the Materials Project"]}}, "structure": {"cell": {"a": 10.279, "b": 6.657, "c": 5.064}, "sites": [["Zn", "8d", 0.156, 0.0004, 0.1755], ["Si", "4c", 0.4079, 0.25, 0.1767], ["O", "4c", 0.0606, 0.25, 0.2383], ["O", "4c", 0.3878, 0.25, 0.8567], ["O", "8d", 0.1629, 0.5497, 0.795]], "relaxed_in": "r²SCAN", "starting_structure": "a measured one from the Crystallography Open Database"}, "ground_state": {"method": "r²SCAN", "program": "our DFT code", "energy_above_hull_meV_per_atom": 14, "magnetic_order": "none"}, "notes_on_the_results": {"notes": ["Aligned by the mean electrostatic potential, HSE06's valence-band top lies 0.92 eV below r²SCAN's, and its conduction-band bottom 0.41 eV above r²SCAN's, whose gap is 3.37 eV with the supercell's settings. Unless it is said below, a deep level stays put while those edges move, so its depth changes by that edge's shift.", "The level (+1/0) is shallow: no deeper state of its electron was found by a search that began in PBEsol, and a hydrogen-like model with a calculated band mass of 0.38 free-electron masses binds it by roughly 0.12 eV.", "At a charge of +1, it has 4 O at 1.55 Å, where Si had 4 O at 1.63 Å.", "With the Fermi level at the valence-band top, the formation energy is 7.44 eV at a charge of −1. By these runs that charge is never stable, and in a larger cell the defect may not keep it.", "O₂ is taken as no richer than at 1000 K and 1 bar, and all else is at 0 K. With the Fermi level less than 3.37 eV above the valence-band top its energy is below zero, so it would form until it had pushed the Fermi level back.", "Only the nearest neighbours are listed, so longer bonds may be left out. HSE06 often makes so wide a gap too narrow, by a few tenths of an eV or, in the widest, by over 2 eV, so levels may lie further from one edge or both than is given, and one just inside the true gap may be missed. The edges' error also passes into the formation energies of charged states, and of those with a shallow or localised carrier.", "The remaining notes are on the crystal's structure and ground state.", "The crystal lies 14 meV per atom above another structure of this formula, a measured one (COD 9007627) in space group R-3."]}, "run_times": {"this_property": ["Our DFT code, r²SCAN single point (28 atoms, 36 k-points): 15 s on 4 vCPUs (AMD EPYC).", "Our DFT code, HSE06 single point (28 atoms, 18 k-points): 49 s on 16 vCPUs (AMD EPYC).", "Our DFT code, r²SCAN single point with band energies (28 atoms, 64 k-points, bands at 4 k-points): 20 s on 4 vCPUs (AMD EPYC).", "Our DFT code, r²SCAN DFPT Γ-point phonons, permittivity and Born charges with their ground state (28 atoms, 36 k-points, further k-points of its own for the field's response): 82 s on 16 vCPUs (AMD EPYC).", "pydefect, finite-size charge corrections, 11 runs: 2 to 3 s each on 4 vCPUs (AMD EPYC), summing to 27 s.", "Its runs, timed or not, include those on the perfect crystal, and any on an element, but not those behind its hull of competing phases."]}}